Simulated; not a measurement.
{"formula": "Na3Co(CO3)2Cl", "space_group": "Fd-3", "property": "refractive index and optical absorption", "method": {"name": "r²SCAN+U by independent particles, moved to HSE06's gap, without excitons, local fields, phonons or spin–orbit coupling", "program": "dft", "known_error": "We have no test on magnets, and in our tests on 54 other crystals with direct gaps over 1.2 eV, it missed the refractive index measured below the gap by 3% on average."}, "notes": ["In a magnet one shift for all transitions is crude, and those within an ion's own shell, which colour many such crystals, are missing.", "The onsets share the error of HSE06's gap. In our tests on 44 magnetic insulators of 3d metals, HSE06 missed the measured gap, mostly an edge of absorption, by 0.7 eV on average, and was usually too wide.", "The remaining notes are on the crystal's structure and ground state.", "In our tests on oxides, the gap in r²SCAN with a U missed measured ones by 0.5 eV on average, and was about as often too wide as too narrow.", "r²SCAN+U can choose the wrong magnetic order, or give one to a crystal that really has none."], "caution": "The crystal's structure or ground state is in some doubt; see the notes after the results.", "structure": {"origin_choice": 2, "cell": {"a": 13.982}, "sites": [["Na", "48f", 0.4011, 0.125, 0.125], ["Co", "16c", 0, 0, 0], ["C", "32e", 0.2177, 0.2177, 0.2177], ["O", "96g", 0.0172, 0.1025, 0.2753], ["Cl", "16d", 0.5, 0.5, 0.5]], "relaxed_in": "r²SCAN+U (U = 2.3 eV on Co)", "starting_structure": "a measured one from the Crystallography Open Database"}, "values": {"refractive_index_at_long_wavelengths": 1.59, "electronic_permittivity": 2.52, "refractive_index_at_589_nm": 1.61, "abbe_number": 50, "onset_of_direct_absorption_at_1_per_μm_eV": 5.42, "onset_above_band_gap_eV": 0.96, "onset_of_direct_absorption_at_10_per_μm_eV": 6.16, "direct_absorption_at_589_nm_per_μm": 0, "efficiency_of_an_ideal_solar_cell_0.5_μm_thick_by_direct_absorption_percent": 0.0}, "ground_state": {"method": "r²SCAN+U", "program": "dft", "energy_above_hull_meV_per_atom": 0, "magnetic_order": "ferromagnetic", "kind_of_order_is_decided_in_this_method": false}, "notes_on_the_results": {"notes": ["Every transition is moved up by 1.11 eV, which makes the least direct gap 4.49 eV, as in HSE06. That is also its band gap, to within 0.02 eV.", "The transition across r²SCAN+U's least direct gap, at Γ, is forbidden or nearly so: its Kane energy 2|p|²/m is under 0.01 eV. The first transition at that point whose mean Kane energy is 1 eV or more lies 2.54 eV higher.", "Direct absorption that is under 1 per μm, but can still matter in a thick piece, begins at the least direct gap of 4.49 eV.", "Up to 11 eV, the mean ε₂, smoothed by 0.1 eV, has peaks of 0.55 at 6.3 eV, 1.9 at 7.8 eV and 2.7 at 9.3 eV.", "The remaining notes are on the crystal's structure and ground state.", "The magnetic order is undecided, since the lowest states are too close to rank with confidence."]}, "run_times": {"this_property": ["HSE06 single point (52 atoms, 2×2×2 k-mesh, spin-polarised): 51 s on 16 vCPUs (AMD EPYC).", "r²SCAN+U single point with independent-particle optics (52 atoms, 4×4×4 k-mesh, 365 bands, k·p interpolation between the k-points, spin-polarised): 76 s on 16 vCPUs (AMD EPYC).", "r²SCAN+U single point with independent-particle optics (52 atoms, 4×4×4 k-mesh, 1 k-point for the optics, 99 empty bands, spin-polarised): 78 s on 16 vCPUs (AMD EPYC).", "Together these used 55 vCPU-minutes."]}}